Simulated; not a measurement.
{"formula": "CdZnTe2", "space_group": "I-42d", "property": "large polarons", "method": {"name": "r²SCAN+rVV10, by Fröhlich's model and Feynman's solution of it, from the band masses, the Born charges and the vibrations at Γ, with the response to a field in r²SCAN", "program": "our DFT code", "known_error": "In our tests on six simple semiconductors and halides, the electrons' coupling lay within 20% of the value that follows from measurements in five (listed by Devreese, arXiv:cond-mat/0004497) and was half of it in CuCl (whose measured phonon we took from memory), and holes, edges of d or f bands and compounds of Pb, Bi or Po weren't tested."}, "notes": ["Spin–orbit coupling is left out. Where an edge is made of the levels of Te, other than s levels, it can change that carrier's mass severalfold, and the other values change with the mass.", "Masses are in electron masses, at the polar phonons' energy from each band edge, and α is the Fröhlich coupling. The model leaves out short-range forces, which can trap a carrier whatever its α.", "The remaining notes are on the crystal's structure and ground state.", "Only estimates put some other structures of this formula higher, so one may still be lower. They rest partly on a stored DFT result in VASP's r²SCAN+rVV10, shifted by a fit to the scale of our DFT code's r²SCAN+rVV10, and partly on a structure that a learned potential relaxed, and DFT didn't.", "The gap in r²SCAN+rVV10 is typically 20 to 30% too narrow, by our tests.", "With spin–orbit coupling a gap in r²SCAN+rVV10 is usually too narrow, so it needn't be nearer the real one than the gap without."], "caution": "Some of these results are doubtful; see the notes after them.", "values": {"electron_frohlich_coupling": 0.271, "electron_polaron_binding_meV": 6.1, "electron_polaron_mass_m_e": 0.11, "hole_frohlich_coupling": 0.599, "hole_polaron_binding_meV": 14, "hole_polaron_mass_m_e": 0.59, "mean_longitudinal_polar_phonon_meV": 22}, "structure": {"cell": {"a": 6.321, "c": 12.481}, "sites": [["Cd", "4a", 0, 0, 0], ["Zn", "4b", 0, 0, 0.5], ["Te", "8d", 0.2745, 0.25, 0.125]], "relaxed_in": "r²SCAN+rVV10", "starting_structure": "a calculated one from the Materials Project"}, "ground_state": {"method": "r²SCAN+rVV10", "program": "our DFT code", "energy_above_hull_meV_per_atom": 4, "magnetic_order": "none"}, "notes_on_the_results": {"notes": ["ε∞ is 7.71 and ε₀ is 10.5, and 1/ε∞ − 1/ε₀, as a mean over directions, is 0.0346. The longitudinal polar modes that screen most lie between 19 and 24 meV.", "Electrons, at Γ: the conductivity mass is 0.10, and α uses ⟨√m⟩² = 0.10. Summed over the polar modes, α is 0.27, and with a mean phonon of 22 meV the length √(ħ/2mω) is 41.2 Å. The polaron is bound by 6.1 meV, and its mass is 0.11.", "Holes, at Γ: the conductivity mass is 0.53, and α uses ⟨√m⟩² = 0.49, over 3 bands. Summed over the polar modes, α is 0.60, and with a mean phonon of 22 meV the length √(ħ/2mω) is 18.6 Å. The polaron is bound by 13.5 meV, and its mass is 0.59. By direction and band, the masses run from about 0.087 to 1.5 or more, so one mass stands for them only roughly.", "Each band within 0.12 eV of an edge is calculated out to 0.4 Å⁻¹ from it, and interpolated smoothly between the calculated directions. The conductivity mass is from the carriers' mean squared speed in those bands, by Boltzmann's weights. Their kT is set to two fifths of the phonons' energy, so that a parabolic band's current would be carried at that energy.", "For the coupling and the range of masses, a band is taken as a parabola in each direction, which understates α and the polaron's mass where it flattens further out. Where it doesn't reach the phonons' energy, the parabola is fitted where it comes nearest to that, and is rough. In the coupling, a split-off band counts by its Boltzmann factor at 300 K, or is left out if it's over 0.04 eV away and flat in some direction. A polaron's mass is the conductivity mass times the factor that Feynman's whole solution gives for the ellipsoid that best fits its band.", "With so narrow a calculated gap, ε∞ and a light band's mass can be far off, and the polarons' values with them."]}, "run_times": {"this_property": ["Our DFT code, r²SCAN+rVV10 finite-difference Γ-point phonons with their ground state (8 atoms, 5×5×5 k-mesh): 5.6 min on 16 vCPUs (AMD EPYC).", "Our DFT code, r²SCAN DFPT permittivity and Born charges with their ground state (8 atoms, 5×5×5 k-mesh, 10×10×10 k-mesh for the field's response in a reduced basis): 6.0 min on 16 vCPUs (AMD EPYC).", "Our DFT code, r²SCAN+rVV10 single point with band energies (8 atoms, 36 k-points, bands at 49 k-points): 27 s on 4 vCPUs (AMD EPYC).", "Together these used 3.1 vCPU-hours."]}}